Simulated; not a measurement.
{"formula": "LiSrPdP2", "space_group": "I-4m2", "property": "plasma frequency and Fermi velocity", "method": {"name": "r²SCAN", "program": "The DFT code and BoltzTraP2 26.3.1", "known_error": "In our tests on 28 metals, its plasma frequencies missed the measured ones by 13% in the median and were mostly too high, most of all in the magnets Fe and FeSn, at 1.7 and 2.6 times the measured."}, "notes": ["BoltzTraP2 interpolated the bands from 210 irreducible k-points. The sums over the Fermi surface are at 300 K, without spin–orbit coupling. The plasma frequency is Drude's, unscreened. All electrons are taken to have one mean free path λ, which isn't calculated. Correlations that make electrons heavier are left out."], "structure": {"cell": {"a": 4.179, "c": 10.057}, "sites": [["Li", "2a", 0, 0, 0], ["Sr", "2c", 0, 0.5, 0.25], ["Pd", "2b", 0, 0, 0.5], ["P", "4f", 0, 0.5, 0.6381]], "relaxed_in": "r²SCAN", "starting_structure": "a calculated one from the Open Quantum Materials Database"}, "values": {"plasma_frequency_eV": 4.17, "rms_fermi_velocity_1e5_m_per_s": 7.15, "resistivity_times_mean_free_path_1e-16_ohm_m2": 20.2, "lowest_plasma_frequency_eV": 4.09, "highest_plasma_frequency_eV": 4.33, "resistivity_times_mean_free_path_along_best_axis_1e-16_ohm_m2": 18.6, "resistivity_times_mean_free_path_along_worst_axis_1e-16_ohm_m2": 21.2}, "ground_state": {"method": "r²SCAN", "program": "dft", "energy_above_hull_meV_per_atom": 0, "magnetic_order": "none"}, "notes_on_the_results": {"notes": ["The plasma frequency is 4.09 eV in the ab plane and 4.33 along c, with a root mean square of 4.17. On their own k-mesh, these sums have 0.23 states per eV and atom at the Fermi level.", "The resistivity times λ is 21.2 × 10⁻¹⁶ Ω m² in the ab plane and 18.6 along c, with a harmonic mean of 20.2."]}, "run_times": {"this_property": ["r²SCAN single point with band energies, 3 runs (5 atoms, 512 k-points): from 16 s (bands at 89 k-points) to 32 s (bands at 320 k-points) on 4 vCPUs (Intel Xeon), summing to 74 s.", "BoltzTraP2, band interpolation and Boltzmann transport, 2 runs (5 atoms, 2 bands): 7 s (210 irreducible k-points) and 8 s (89 irreducible k-points) on 4 vCPUs (Intel Xeon).", "Together these used 5.9 vCPU-minutes."]}}